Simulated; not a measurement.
{"formula": "MgFeO(PO4)", "space_group": "Cc", "property": "altermagnetism and spin splitting", "method": {"name": "r²SCAN+U (U = 2.5 eV on Fe)", "program": "dft", "known_error": "Its classing of a given order agreed with a second analysis for all 137 antiferromagnets in our tests, so it is as sure as the calculated order and structure."}, "notes": ["The remaining notes are on the crystal's structure and ground state.", "In our tests on oxides, the gap in r²SCAN with a U missed measured ones by 0.5 eV on average, and was about as often too wide as too narrow.", "r²SCAN+U can choose the wrong magnetic order, or give one to a crystal that really has none."], "values": {"is_altermagnet": false, "largest_spin_moment_within_a_sphere_μB": 3.87, "best_other_order_less_best_altermagnet_meV_per_magnetic_atom": -1.3}, "structure": {"cell": {"a": 6.859, "b": 8.124, "c": 6.893, "beta": 113.28}, "sites": [["Mg", "4a", 0, 0.1796, 0], ["Fe", "4a", 0.0698, 0.4864, 0.8047], ["P", "4a", 0.0883, 0.1493, 0.5615], ["O", "4a", 0.0236, 0.2422, 0.7218], ["O", "4a", 0.0738, 0.411, 0.0643], ["O", "4a", 0.1851, 0.2727, 0.4552], ["O", "4a", 0.2375, 0.0049, 0.672], ["O", "4a", 0.3972, 0.4419, 0.8966]], "relaxed_in": "r²SCAN+U (U = 2.5 eV on Fe)", "starting_structure": "a calculated one from the Alexandria database"}, "ground_state": {"method": "r²SCAN+U", "program": "dft", "energy_above_hull_meV_per_atom": 67, "magnetic_order": "antiferromagnetic"}, "notes_on_the_results": {"notes": ["In the calculated order, spins are opposed in all of the Fe–Fe pairs at 3.45 Å. The real crystal's pattern can be another.", "It isn't an altermagnet, since a translation takes one spin's atoms to the other's, which makes the two spins' bands the same at every k-point. Of the orders that were searched, the best altermagnet lies 1.3 meV per Fe higher. That compares the best order of each sort on the structure and k-points of the search's rougher runs, and so leaves out what each gains by relaxing."]}}